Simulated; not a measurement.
{"formula": "C12H14CaN8", "space_group": "P2_1/c", "property": "electric field gradients and quadrupole couplings", "method": {"name": "r²SCAN+rVV10", "program": "dft", "known_error": "In our tests on 74 crystals, 83 quadrupole couplings of various elements lay typically 10% from the measured ones, and within 25% four times in five, though small ones can be far off."}, "notes": ["The gradients are for atoms at rest. Vzz is the tensor's principal value of largest size. A coupling is the size of eQVzz/h, for the isotope's tabulated quadrupole moment Q (Stone, IAEA, INDC(NDS)-0833, 2021). A site's number counts its element's sites in the structure's order.", "Our tests had no ²H, and no ¹⁴N in a molecule. Where water or a CH₃, NH₃ or NH₄ group turns, a measured coupling is an average, and can be far smaller.", "The remaining notes are on the crystal's structure and ground state.", "The gap in r²SCAN+rVV10 is typically 20 to 30% too narrow, by our tests."], "caution": "Some of these results are doubtful; see the notes after them.", "values": {"sites": {"Ca": {"Vzz_1e21_V_per_m2": -0.53, "asymmetry": 0.84, "isotope": "43Ca", "quadrupole_coupling_size_MHz": 0.523, "highest_NQR_line_MHz": 0.104}, "C1": {"Vzz_1e21_V_per_m2": -1.63, "asymmetry": 0.54}, "C2": {"Vzz_1e21_V_per_m2": -1.64, "asymmetry": 0.23}, "C3": {"Vzz_1e21_V_per_m2": -1.73, "asymmetry": 0.22}, "C4": {"Vzz_1e21_V_per_m2": -1.88, "asymmetry": 0.17}, "C5": {"Vzz_1e21_V_per_m2": -1.83, "asymmetry": 0.15}, "C6": {"Vzz_1e21_V_per_m2": -2.31, "asymmetry": 0.5}, "N1": {"Vzz_1e21_V_per_m2": -6.55, "asymmetry": 0.23, "Vzz_axis": "at 50° to its shortest bond (to C)", "isotope": "14N", "quadrupole_coupling_size_MHz": 3.24, "highest_NQR_line_MHz": 2.62}, "N2": {"Vzz_1e21_V_per_m2": -6.53, "asymmetry": 0.23, "Vzz_axis": "at 50° to its shortest bond (to C)", "isotope": "14N", "quadrupole_coupling_size_MHz": 3.23, "highest_NQR_line_MHz": 2.61}, "N3": {"Vzz_1e21_V_per_m2": -7.26, "asymmetry": 0.15, "Vzz_axis": "at 52° to its shortest bond (to C)", "isotope": "14N", "quadrupole_coupling_size_MHz": 3.59, "highest_NQR_line_MHz": 2.83}, "N4": {"Vzz_1e21_V_per_m2": -3.8, "asymmetry": 0.42, "Vzz_axis": "at 89° to the line to its nearest atom, an H", "isotope": "14N", "quadrupole_coupling_size_MHz": 1.88, "highest_NQR_line_MHz": 1.61}, "H1": {"Vzz_1e21_V_per_m2": 2.88, "asymmetry": 0.09, "isotope": "2H", "quadrupole_coupling_size_MHz": 0.199, "highest_NQR_line_MHz": 0.154}, "H2": {"Vzz_1e21_V_per_m2": 2.93, "asymmetry": 0.09, "isotope": "2H", "quadrupole_coupling_size_MHz": 0.202, "highest_NQR_line_MHz": 0.156}, "H3": {"Vzz_1e21_V_per_m2": 2.98, "asymmetry": 0.08, "isotope": "2H", "quadrupole_coupling_size_MHz": 0.206, "highest_NQR_line_MHz": 0.158}, "H4": {"Vzz_1e21_V_per_m2": 2.99, "asymmetry": 0.08, "isotope": "2H", "quadrupole_coupling_size_MHz": 0.206, "highest_NQR_line_MHz": 0.159}, "H5": {"Vzz_1e21_V_per_m2": 2.94, "asymmetry": 0.09, "isotope": "2H", "quadrupole_coupling_size_MHz": 0.203, "highest_NQR_line_MHz": 0.157}, "H6": {"Vzz_1e21_V_per_m2": 3.13, "asymmetry": 0.13, "isotope": "2H", "quadrupole_coupling_size_MHz": 0.216, "highest_NQR_line_MHz": 0.169}, "H7": {"Vzz_1e21_V_per_m2": 2.96, "asymmetry": 0.09, "isotope": "2H", "quadrupole_coupling_size_MHz": 0.205, "highest_NQR_line_MHz": 0.158}}}, "structure": {"cell": {"a": 8.862, "b": 8.554, "c": 10.191, "beta": 114.61}, "sites": [["Ca", "2a", 0, 0, 0], ["C", "4e", 0.0912, 0.2216, 0.7619], ["C", "4e", 0.1972, 0.0658, 0.3729], ["C", "4e", 0.2081, 0.1784, 0.4734], ["C", "4e", 0.2797, 0.6949, 0.1713], ["C", "4e", 0.3627, 0.6623, 0.5402], ["C", "4e", 0.4308, 0.6371, 0.1881], ["N", "4e", 0.1222, 0.1301, 0.2374], ["N", "4e", 0.14, 0.1849, 0.9019], ["N", "4e", 0.2387, 0.6791, 0.5791], ["N", "4e", 0.4815, 0.7297, 0.1044], ["H", "4e", 0.032, 0.1384, 0.6758], ["H", "4e", 0.1968, 0.654, 0.2171], ["H", "4e", 0.2385, 0.5544, 0.889], ["H", "4e", 0.2581, 0.1704, 0.5895], ["H", "4e", 0.3696, 0.574, 0.4674], ["H", "4e", 0.4154, 0.2101, 0.4143], ["H", "4e", 0.5057, 0.5407, 0.249]], "relaxed_in": "r²SCAN+rVV10", "starting_structure": "a measured one from the Crystallography Open Database"}, "ground_state": {"method": "r²SCAN+rVV10", "program": "dft", "energy_above_hull_meV_per_atom": 163, "magnetic_order": "none"}, "notes_on_the_results": {"notes": ["By Löwdin's projections, N1's p orbital along the axis of Vzz holds 1.54 electrons, and the two across it 1.22 each on average; N2's p orbital along the axis of Vzz holds 1.54 electrons, and the two across it 1.22 each on average; N3's p orbital along the axis of Vzz holds 1.54 electrons, and the two across it 1.20 each on average. These counts move charge from anions to cations, so they compare only between sites with like neighbours, and to about 0.03 electron. In our tests such counts followed large changes of a gradient, but not always those of about 10%.", "Where the asymmetry is near 1, Vzz's sign and axis say little."]}, "run_times": {"this_property": ["r²SCAN+rVV10 single point with electric field gradients (70 atoms, 60 k-points): 19 s on 16 vCPUs (AMD EPYC).", "r²SCAN+rVV10 single point (70 atoms, 60 k-points): 42 s on 16 vCPUs (AMD EPYC).", "Together these used 16 vCPU-minutes."]}}